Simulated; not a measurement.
{"material": "amorphous Hf₆₇Y₂₂Lu₁₁ oxide", "family": "amorphous high-κ oxides", "design": {"base": "Hf", "second": "Y", "second_percent": 22, "third": "Lu", "third_percent": 11, "fourth": null, "fourth_percent": 0, "nitrogen": 0}, "nominal_atomic_percent": {"Hf": 23.63, "Lu": 3.88, "O": 64.73, "Y": 7.76}, "method": "The learned potential PET-MAD-S 1.6 cooled 6 melts of about 102 atoms (starting temperature 4100 to 4500 K) at 90 to 850 K/ps, with its pressure corrected to DFT's, to 45% of their starting temperature, and then to 300 K in a few ps. r²SCAN+rVV10 then relaxed each glass's atoms and volume at 0 K. Springs kept the hot anions from pairing. So fast a quench leaves more disorder than a real glass has, and the composition may really crystallise or unmix. VASP then calculated the cells in r²SCAN+rVV10 at one k-point, without spin. A cell counts as relaxed if no force is over 0.15 eV/Å. A learned potential proposes how the ions follow a strain or a field, and directions in which it slides are pinned. That can leave one cell's modulus a fifth too high. The moduli are Voigt's averages, an upper bound. Neighbours are counted within 1.32 times the cation's usual distance to its three nearest anions, and their means are over the cations. The mean bond length averages each kind of bond's median. The formation energy is from the elements' crystals and molecules, whose runs had their own cutoff and k-meshes, with no correction. The electrons' responses are plain r²SCAN's. The spectrum is of independent electrons on a finer mesh, with the empty bands raised by HSE06's shift. Tauc's line is fitted where α is 30,000 to 200,000 per cm, and no gap is given where it ends well below the cells' lowest transitions. The index is at 633 nm, from ε∞ in a finite field, with that spectrum's dispersion.", "check_against_measurements": {"summary": "Against measurements on dense films and bulk glasses of oxides and oxynitrides, this method's mean error, and its root-mean-square error in a change, were: density 1% low and 5% (45 cases); Young's modulus 18% low and 21% (29 cases); index 1% high and 3% (34 cases); dielectric constant κ 3% low and 37% (76 cases); Tauc gap 13% low and 23% (31 cases, and 1 with no value). Over amorphous materials of all sorts, they were 1% high and 2% for 50 bond lengths, and 1% high and 13% for 53 coordination numbers. No formation energy or thermal conductivity was compared.", "properties": {"density": {"bar": "met", "least_change_taken_as_resolved": "12%"}, "Young's modulus": {"bar": "missed, with an error in a change of 21% (23% among films), against a bar of 11% and 64% for predicting no change", "least_change_taken_as_resolved": "26%"}, "refractive index": {"bar": "missed, with an error in a change of 4.1% among films, against a bar of 3.5% and 19% for predicting no change", "least_change_taken_as_resolved": "7%"}, "dielectric constant κ": {"bar": "missed, with an error in a change of 37% (45% among films), against a bar of 15% and 90% for predicting no change", "least_change_taken_as_resolved": "57%"}, "Tauc gap": {"bar": "missed, with an error in a change of 23%, against a bar of 9% and 39% for predicting no change", "least_change_taken_as_resolved": "26%"}, "mean bond length": {"bar": "missed, with an error in a change of 2.7% among films, against a bar of 2% and 22% for predicting no change", "least_change_taken_as_resolved": "4%"}, "mean coordination number": {"bar": "missed, with an error in a change of 13% (15% among films), against a bar of 10% and 69% for predicting no change", "least_change_taken_as_resolved": "17%"}}}, "density_g_per_cm3": {"mean": 8.573, "standard_error": 0.051, "cells": 6}, "youngs_modulus_gpa": {"mean": 142.095, "standard_error": 4.325, "cells": 6}, "refractive_index": {"mean": 2.051, "standard_error": 0.006, "cells": 4}, "static_dielectric_constant": {"mean": 18.219, "standard_error": 0.393, "cells": 4}, "tauc_gap_ev": {"mean": 5.47, "standard_error": 0.036, "cells": 4}, "mean_coordination": {"mean": 6.463, "standard_error": 0.039, "cells": 6}, "mean_bond_length_angstrom": {"mean": 2.166, "standard_error": 0.002, "cells": 6}, "formation_energy_ev_per_atom": {"mean": -3.783, "standard_error": 0.007, "cells": 6}, "reuss_lower_bound_on_youngs_modulus_gpa": 132.109, "neighbours": {"Hf": {"O": {"number": 6.368, "median_distance_angstrom": 2.102}}, "Lu": {"O": {"number": 6.542, "median_distance_angstrom": 2.245}}, "O": {"Hf": {"number": 2.316, "median_distance_angstrom": 2.102}, "Lu": {"number": 0.396, "median_distance_angstrom": 2.245}, "Y": {"number": 0.813, "median_distance_angstrom": 2.308}}, "Y": {"O": {"number": 6.708, "median_distance_angstrom": 2.308}}}, "spectrum": {"note": "Near and below the gap it includes the defect states that so fast a quench leaves.", "photon_energy_ev": [4.5, 5.0, 5.5, 6.0, 6.5, 7.0, 7.5, 8.0, 8.5], "epsilon_2": [0.0, 0.003, 0.036, 0.356, 1.18, 2.475, 3.854, 4.797, 5.285]}, "notes_on_the_results": {"remarks": ["1 of the 6 melts showed Bragg peaks at first, and ended amorphous only when cooled again, faster.", "HSE06's highest filled and lowest empty levels at Γ, which may be a defect's, lie 5.56, 4.88, 5.37, 5.40 eV apart in the cells. It puts the six levels on each side of the gap 1.11 eV further apart, on average, than r²SCAN does.", "Tauc's line is fitted to the cells' mean r²SCAN spectrum of independent electrons, raised by that much, where α is 30,000 to 200,000 cm⁻¹. α first reaches 10,000 cm⁻¹ at 5.70 eV and 100,000 cm⁻¹ at 6.35 eV.", "The cells' own indices are 2.055, 2.063, 2.052, 2.033, and those cells' mean density is 8.523 g/cm³."]}, "run_times": ["melt and quench on the learned potential PET-MAD-S 1.6 (with VASP's single points, to correct its pressure), 6 runs (102 atoms): 6,672 to 14,063 s each on 4 vCPUs (AMD EPYC).", "r²SCAN+rVV10 relaxation in VASP, 6 runs (102 atoms): 569 to 4,562 s each on 16 vCPUs (AMD EPYC, Intel Xeon).", "r²SCAN response to a field in VASP, 4 runs (102 atoms): 1,352 to 2,580 s each on 16 vCPUs (AMD EPYC, Intel Xeon).", "r²SCAN+rVV10 force constants in VASP, 4 runs (102 atoms): 826 to 1,081 s each on 16 vCPUs (AMD EPYC, Intel Xeon).", "r²SCAN+rVV10 elastic constants in VASP, 6 runs (102 atoms): 1,476 to 2,511 s each on 16 vCPUs (AMD EPYC, Intel Xeon).", "HSE06 levels in VASP, 4 runs (102 atoms): 399 to 500 s each on 16 vCPUs (AMD EPYC).", "r²SCAN optical spectrum in VASP, 4 runs (102 atoms): 662 to 1,183 s each on 16 vCPUs (AMD EPYC, Intel Xeon)."]}